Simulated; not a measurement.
{"formula": "Co5Ga4Al", "space_group": "P4/mmm", "property": "magnetocrystalline anisotropy and orbital moments", "method": {"name": "r²SCAN with spin–orbit coupling, in the projected form, by second variation, summed by tetrahedra", "program": "dft", "known_error": "On 20 ferromagnetic metals in our tests, given their measured structures and orders, it had the measured easy direction for 16 and the anisotropy constant within a factor of two for 10, but another order can reverse its sign. r²SCAN has no unique form for spins that can tilt. On 60 random magnets with small cells, in the DFT code but with smearing, older PAW data and coarser k-meshes, the spin–orbit part in its multicollinear form, which we trust less, differed from the projected form's by a median of 21%, and had the other sign for 6. In the projected form, second variation came within 10% of self-consistent runs for 56 of the 58 of those that had both."}, "notes": ["The anisotropy is for 0 K, and includes the dipolar energy. We haven't tested the orbital moments against measurements.", "The remaining notes are on the crystal's structure and ground state.", "r²SCAN can give a metal moments that are too large, or that the real one lacks, and can choose the wrong order."], "caution": "Some of these results are doubtful; see the notes after them.", "structure": {"cell": {"a": 2.877, "c": 13.994}, "sites": [["Co", "1a", 0, 0, 0], ["Co", "2g", 0, 0, 0.2005], ["Co", "2g", 0, 0, 0.4001], ["Ga", "2h", 0.5, 0.5, 0.1003], ["Ga", "2h", 0.5, 0.5, 0.3012], ["Al", "1d", 0.5, 0.5, 0.5]], "relaxed_in": "r²SCAN", "starting_structure": "a calculated one from the Alexandria database"}, "values": {"anisotropy_constant_MJ_per_m3": -0.054, "anisotropy_energy_meV_per_magnetic_atom": -0.0079, "easy_plane_at_right_angles_to": "c", "direction_is_clear_of_the_k_point_error": true, "orbital_moments_μB": {"spins along c": {"Co1": 0.025, "Co2": 0.025, "Co3": 0.021}, "spins along a": {"Co1": 0.032, "Co2": 0.033, "Co3": 0.026}}}, "ground_state": {"method": "r²SCAN", "program": "dft", "energy_above_hull_meV_per_atom": 0, "magnetic_order": "antiferromagnetic"}, "notes_on_the_results": {"notes": ["In the calculated order, spins are opposed in all of the Co2–Co3 pairs at 2.79 Å and in all of the Co3–Co3 pairs at 2.80 Å. An element's sites are numbered as they come in the structure. The real crystal's pattern can be another.", "Spin–orbit coupling is added to the collinear state by second variation. In r²SCAN the spin moments within atomic spheres are Co1 ±0.73, Co2 ±0.75, Co3 ±0.68 μB.", "The spins lie in the plane at right angles to c. Along c they cost 0.0079 meV per magnetic atom more, so K = −0.054 MJ/m³, to within about 0.011 from the k-points and how they are summed.", "In meV per magnetic atom, the energy along a less that along c is made of −0.0038 from spin–orbit coupling in second variation with smearing, +0.0017 from removing the smearing and −0.0058 from the dipolar fields between the atoms (without a sample's shape). Half the change in each element's spin–orbit energy is Co −0.0128, Ga +0.0079, Al +0.0001. That splits what two elements cause together equally between them, and would add up to the first part if second order were exact.", "Orbital moments are means over a site's atoms, projected on orthogonalised (Löwdin) atomic orbitals, in second variation, and positive where parallel to the atom's spin.", "The elements' parts nearly cancel, so second variation may be far off a self-consistent result.", "The dipolar part is summed over the spin density of the run without spin–orbit coupling. It leaves out each atom's field on itself, taking an atom to be all the points that lie nearest to it. With touching spheres as the atoms, it would be −0.0053 meV per magnetic atom, in place of −0.0058.", "In its projected form, r²SCAN sees the spin density only along the direction that is being tested, so a tilt of the spins away from that direction has no exchange field.", "The finest k-mesh has 1,296 points. The directions' energies are summed on it by tetrahedra, which have no smearing but converge more slowly with the k-mesh. The density, the spin and orbital moments and the elements' shares have a Gaussian smearing of 0.1 eV. The PAW data and the cutoff, of 561 eV, are the defaults of the DFT code."]}, "run_times": {"this_property": ["r²SCAN single point (20 atoms, 162 k-points, spin-polarised): 28 s on 8 vCPUs (Intel Xeon).", "NumPy and SciPy, dipolar sum over the spin density: 10 s on 8 vCPUs (Intel Xeon).", "r²SCAN single point with force-theorem magnetic anisotropy, continued from the converged state, 2 runs (20 atoms, 162 k-points, spin-polarised): 2.5 min and 8.6 min (1,296-point k-mesh for the non-self-consistent bands) on 8 vCPUs (Intel Xeon).", "Together these used 94 vCPU-minutes."]}}